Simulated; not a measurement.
{"formula": "Zr2Ni", "space_group": "Pnma", "property": "relaxed structure and formation energy", "method": {"name": "r²SCAN", "program": "dft", "known_error": "On alloys and other crystals with few anions or none in our tests, it missed measured formation enthalpies by 0.05 eV per atom and volumes by 1.5% on average. Its competing phases and elements may have used any of our builds. Put on one zero, their energies agreed within 0.13 meV per atom in nine of ten, but about one magnetic run in fifty ended in another state."}, "notes": ["A learned potential took the relaxation's first steps, and DFT finished it. No distortion of lower symmetry was looked for, except any that an order of spins or orbitals brings, so the crystal may be unstable against one.", "The hull is built from a list of measured and predicted phases of these elements, in the same method. Most of those were relaxed by a learned potential and then loosely by DFT, which in a few left the potential's cell as it was.", "In our tests the cohesive energies of 22 transition metals missed by 0.4 eV per atom on average, and a compound carries its elements' errors in proportion.", "The states at the Fermi level are averaged over about 0.1 eV.", "A label such as Zr1 counts that element's sites, in the structure's order.", "The formation energy is relative to ω-Zr (lower in r²SCAN than its usual form) and ferromagnetic fcc Ni."], "values": {"formation_energy_eV_per_atom": -0.271, "energy_above_hull_meV_per_atom": 34, "cohesive_energy_eV_per_atom": 5.62, "band_gap_eV": 0.0, "states_at_fermi_level_per_eV_per_atom": 0.73, "unenhanced_sommerfeld_coefficient_mJ_per_K2_per_mol_of_atoms": 1.72, "density_g_per_cm3": 7.02, "volume_Å3_per_atom": 19.02, "magnetic_order": "none", "dimensions_of_bonding": 3, "is_polar": false, "nearest_neighbours_Å": {"Zr–Ni": 2.54}, "neighbours": {"Zr1": "5 Ni (1 at 2.54, 2 at 3.13 and 2 at 3.18 Å) and 10 Zr (8 at 3.12 to 3.29 and 2 at 3.72 Å) [1 more Ni at 3.60 Å]", "Zr2": "4 Ni (1 at 2.54, 1 at 2.57 and 2 at 2.63 Å) and 8 Zr at 3.12 to 3.30 Å", "Ni": "9 Zr (5 at 2.54 to 2.63 and 4 at 3.13 to 3.18 Å)"}, "lowest_mixture_of_other_formulas": [{"formula": "ZrNi", "space_group": "Cmcm", "share_of_atoms": 0.667, "formation_energy_eV_per_atom": -0.456, "structure_is_from": "the Materials Project"}, {"formula": "Zr", "share_of_atoms": 0.333}], "energy_above_that_mixture_meV_per_atom": 33}, "measured": ["Measured on NiZr2 (CuAl2 type, I4/mcm): Sommerfeld coefficient 4.85 mJ/(K²·mol of atoms).", "Measured on Zr2Ni (I4/mcm): band gap 0 eV (a metal, no gap).", "Measured on NiZr2 (I4/mcm): band gap 0 eV (a metal, no gap).", "Measured on NiZr2 (I4/mcm): density 7.234 g/cm³ (single crystal, 293 K).", "Measured on Zr2Ni (I4/mcm): formation enthalpy -112 kJ/mol (powder, calorimetry).", "Measured on NiZr2 (I4/mcm): formation enthalpy -93.61 kJ/mol (298 K, direct synthesis calorimetry).", "Measured on Zr2Ni (I4/mcm): volume 18.32 Å³/atom (diffraction)."], "structure": {"cell": {"a": 6.979, "b": 4.423, "c": 7.394}, "sites": [["Zr", "4c", 0.0295, 0.25, 0.1625], ["Zr", "4c", 0.1466, 0.25, 0.5912], ["Ni", "4c", 0.2782, 0.25, 0.9117]], "relaxed_in": "r²SCAN", "before_relaxation": {"source": "a calculated one from the Alexandria database", "space_group": "Pnma", "cell": {"a": 6.951, "b": 4.39, "c": 7.576}, "sites": [["Zr", "4c", 0.0259, 0.25, 0.1652], ["Zr", "4c", 0.1485, 0.25, 0.5861], ["Ni", "4c", 0.2724, 0.25, 0.9056]]}}, "notes_on_the_results": {"notes": ["The crystal lies 34 meV per atom above another structure of this formula, a measured one (COD 1539772) in space group I4/mcm. That structure has a formation energy of −0.305 eV per atom and 18.3 Å³ per atom, and is listed with 6 atoms in its primitive cell. On its own mesh of k-points, that structure's gap is zero in r²SCAN.", "No lower state came from starting with parallel or opposed spins."]}, "run_times": {"relaxation_and_ground_state": ["The learned potential PET-OMat, first guess at the structure, which DFT may not use (12 atoms): 9 s on 4 vCPUs (Intel Xeon).", "r²SCAN single point, 8 runs (12 atoms): from 10 s (144 k-points, light settings) to 54 s (144 k-points, spin-polarised, light settings) on 4 vCPUs, summing to 4.6 min.", "r²SCAN single point, 4 runs: from 12 s (12 atoms, 400 k-points) to 38 s (24 atoms, 72 k-points, spin-polarised, light settings) on 16 vCPUs (Intel Xeon), summing to 92 s.", "r²SCAN relaxation (12 atoms, 168 k-points, 7 steps): 19 s on 16 vCPUs (Intel Xeon).", "r²SCAN single point with band energies (12 atoms, 192 k-points, bands at 198 k-points): 18 s on 16 vCPUs (Intel Xeon).", "Together these used 53 vCPU-minutes."]}}